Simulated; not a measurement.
{"formula": "SrCeV2O8", "space_group": "I-4m2", "property": "relaxed structure and formation energy", "method": {"name": "r²SCAN", "program": "dft", "known_error": "On oxides and halides in our tests, it missed measured formation enthalpies by 0.07 eV per atom and volumes by 1% on average. Its competing phases and elements may have used any of our builds. Put on one zero, their energies agreed within 0.13 meV per atom in nine of ten, but about one magnetic run in fifty ended in another state."}, "notes": ["A learned potential took the relaxation's first steps, and DFT finished it. No distortion of lower symmetry was looked for, except any that an order of spins or orbitals brings, so the crystal may be unstable against one.", "The hull is built from a list of measured and predicted phases of these elements, in the same method. Most of those were relaxed by a learned potential and then loosely by DFT, which in a few left the potential's cell as it was.", "In our tests the cohesive energies of 22 transition metals missed by 0.4 eV per atom on average, and a compound carries its elements' errors in proportion.", "A label such as V1 counts that element's sites, in the structure's order.", "The formation energy is relative to fcc Sr (ferromagnetic in r²SCAN, unlike the real metal; the moments lower that metal by about 8 meV per Sr atom), fcc Ce, bcc V and O₂ molecules.", "Our list of phases has no other structure of this formula, so none was compared.", "The gap in r²SCAN is typically 20 to 30% too narrow, by our tests."], "structure": {"cell": {"a": 7.351, "c": 6.404}, "sites": [["Sr", "2a", 0, 0, 0], ["Ce", "2c", 0, 0.5, 0.25], ["V", "2b", 0, 0, 0.5], ["V", "2d", 0, 0.5, 0.75], ["O", "8i", 0.1873, 0, 0.6594], ["O", "8i", 0.328, 0, 0.0711]], "relaxed_in": "r²SCAN", "before_relaxation": {"source": "a calculated one, made by putting other elements into a structure from the Materials Project or the Crystallography Open Database and relaxing it with the learned potential PET-OMat", "space_group": "I-4m2", "cell": {"a": 7.449, "c": 6.481}, "sites": [["Sr", "2a", 0, 0, 0], ["Ce", "2c", 0, 0.5, 0.25], ["V", "2b", 0, 0, 0.5], ["V", "2d", 0, 0.5, 0.75], ["O", "8i", 0.1883, 0, 0.6609], ["O", "8i", 0.3279, 0, 0.0687]]}}, "values": {"formation_energy_eV_per_atom": -3.072, "energy_above_hull_meV_per_atom": 0, "cohesive_energy_eV_per_atom": 6.23, "band_gap_eV": 1.82, "gap_is_direct": false, "least_direct_gap_eV": 1.84, "density_g_per_cm3": 4.39, "volume_Å3_per_atom": 14.42, "magnetic_order": "none", "dimensions_of_bonding": 3, "is_polar": false, "nearest_neighbours_Å": {"V–O": 1.71, "Ce–O": 2.37, "Sr–O": 2.45}, "neighbours": {"Sr": "8 O (4 at 2.45 and 4 at 2.58 Å)", "Ce": "8 O (4 at 2.37 and 4 at 2.41 Å) [distorted CeO₈ triangular dodecahedron]", "V1": "4 O at 1.71 Å [VO₄ tetrahedron]", "V2": "4 O at 1.71 Å [VO₄ tetrahedron, angles 96 to 117°]", "O1": "1 V at 1.71 Å, 1 Ce at 2.37 Å and 1 Sr at 2.58 Å", "O2": "1 V at 1.71 Å, 1 Ce at 2.41 Å and 1 Sr at 2.45 Å"}, "shortest_distances_of_other_pairs_Å": {"Sr–V": 3.2, "Ce–V": 3.2}, "lowest_mixture_of_other_formulas": [{"formula": "Sr2V2O7", "space_group": "P-1", "share_of_atoms": 0.458, "formation_energy_eV_per_atom": -3.033, "structure_is_from": "the Materials Project"}, {"formula": "CeV4O12", "space_group": "I4_1/acd", "share_of_atoms": 0.354, "formation_energy_eV_per_atom": -2.714, "structure_is_by_analogy": true}, {"formula": "CeO2", "space_group": "Fm-3m", "share_of_atoms": 0.188, "formation_energy_eV_per_atom": -3.718, "structure_is_from": "the Materials Project"}], "energy_above_that_mixture_meV_per_atom": -24}, "notes_on_the_results": {"notes": ["Through its 8 O, Sr shares edges with 4 Ce and 2 V, and corners with 4 V. Through its 8 O, Ce shares edges with 4 Sr and 2 V, and corners with 4 V. Through its 4 O, V1 shares edges with 2 Sr, and corners with 4 Ce. Through its 4 O, V2 shares edges with 2 Ce, and corners with 4 Sr.", "The relaxed crystal is itself among the listed phases, one built by analogy with a form of CaCeV₂O₈.", "No moments survive from a start with parallel spins.", "The band gap is indirect, from Γ to the zone-boundary point k = (0.5, 0.5, 0.5). The least direct gap lies at Γ. Here k is in the reciprocal axes of the conventional cell."]}, "run_times": {"relaxation_and_ground_state": ["r²SCAN single point, 2 runs (12 atoms): 8 s (45 k-points, spin-polarised) and 23 s (6×6×6 k-mesh) on 4 vCPUs (Intel Xeon).", "r²SCAN relaxation (12 atoms, 45 k-points, 6 steps): 16 s on 4 vCPUs (Intel Xeon 6975P-C).", "r²SCAN single point with band energies, 2 runs (12 atoms, 45 k-points): 11 s (bands at 30 k-points) and 12 s (bands at 61 k-points) on 4 vCPUs (Intel Xeon).", "Together these used 4.7 vCPU-minutes."]}}